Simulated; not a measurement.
{"formula": "K2Ta4O11", "space_group": "R-3c", "property": "elastic stiffness", "method": {"name": "r²SCAN, from the stresses under strains of about 1% with the atoms relaxed, at 0 K", "program": "dft", "known_error": "In our tests of r²SCAN on semiconductors and insulators without moments, the bulk modulus was typically 6% from the measured one (167 crystals), and the shear modulus 4%, mostly too high (57)."}, "notes": ["The constants are the independent ones, in Voigt's notation, with x along a and y in the plane of a and b.", "The first three moduli are a polycrystal's, as Hill's means of Reuss's and Voigt's bounds, and they give the sound speeds and the Debye temperature. The hydrostatic bulk modulus is a single crystal's, in the limit of zero pressure. The minimum conductivity is Cahill's estimate of what vibrations alone would carry in the same solid fully disordered, at high temperature, and isn't the crystal's.", "An elastically stable crystal can still have unstable vibrations.", "The values leave out spin–orbit coupling.", "The remaining notes are on the crystal's structure and ground state.", "In a wide-gap oxide of Ti, V, Nb, Ta, Mo or W, the gap in r²SCAN is typically 0 to 15% below the measured edge of absorption, by our tests.", "With spin–orbit coupling a gap in r²SCAN is usually too narrow, so it needn't be nearer the real one than the gap without."], "caution": "Some of these results are doubtful; see the notes after them.", "structure": {"cell": {"a": 6.284, "c": 36.95}, "sites": [["K", "12c", 0, 0, 0.174], ["Ta", "6b", 0, 0, 0], ["Ta", "18e", 0.3653, 0, 0.25], ["O", "12c", 0, 0, 0.0936], ["O", "18e", 0.7551, 0, 0.25], ["O", "36f", 0.0387, 0.2717, 0.5316]], "relaxed_in": "r²SCAN", "starting_structure": "a calculated one from the Materials Project"}, "values": {"bulk_modulus_GPa": 189, "shear_modulus_GPa": 51.7, "young_modulus_GPa": 142, "poisson_ratio": 0.37, "elastically_stable": true, "elastic_constants_GPa": {"C11": 244, "C12": 218, "C13": 102, "C33": 367, "C44": 111, "C14": -5.0}, "density_g_per_cm3": 7.71, "hydrostatic_bulk_modulus_GPa": 189, "bulk_modulus_bounds_GPa": [189, 189], "shear_modulus_bounds_GPa": [27.4, 75.9], "universal_anisotropy_index": 8.9, "bulk_over_shear_modulus": 3.65, "young_moduli_along_x_y_z_GPa": [48.1, 48.1, 322], "linear_compressibilities_along_x_y_z_per_TPa": [1.78, 1.78, 1.74], "longitudinal_sound_speed_km_per_s": 5.78, "transverse_sound_speed_km_per_s": 2.59, "mean_sound_speed_km_per_s": 2.92, "debye_temperature_K": 376, "minimum_lattice_thermal_conductivity_W_per_m_K": 1.1}, "ground_state": {"method": "r²SCAN", "program": "dft", "energy_above_hull_meV_per_atom": 0, "magnetic_order": "none"}, "notes_on_the_results": {"notes": ["The crystal is so anisotropic that its polycrystal's shear modulus, and what follows from that, is only a rough guide.", "The remaining notes are on the crystal's structure and ground state.", "The ground state's band edges weren't searched for again with spin–orbit coupling, so its gap with that may be too wide."]}, "run_times": {"this_property": ["r²SCAN relaxation in a fixed cell for the elastic constants, 4 runs (34 atoms, 49 k-points): from 16 s to 1.8 min (both of those: 5 steps) on 16 vCPUs, summing to 2.6 min.", "r²SCAN relaxation in a fixed cell for the elastic constants (34 atoms, 49 k-points, 1 step): 14 s on 4 vCPUs (Intel Xeon 6975P-C).", "Together these used 43 vCPU-minutes."]}}